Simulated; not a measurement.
{"formula": "Be2TeSe", "space_group": "P-4m2", "property": "lattice thermal conductivity", "of": {"temperature_K": 300}, "method": {"name": "the phonons' Boltzmann equation with three-phonon, four-phonon and isotope scattering, and wave-like tunnelling between branches, on forces from r²SCAN", "program": "The DFT code, phono3py 4.13 and FourPhonon 1.3, with our own scripts for the force constants", "known_error": "In our test of r²SCAN near 300 K on 44 crystals that are bonded in three dimensions, it lay typically 13% above single crystals' measured values and 50% above polycrystals', and one in ten was off by a factor of 2."}, "notes": ["Te and Se are ordered here on sites with like surroundings, over which a real sample may mix them at random. The conductivity is the ordered model's. Scattering by disorder is left out, so the disordered alloy's may be several times lower, above all where it mixes unlike masses.", "The conductivity is a mean over directions, for the perfect lattice as it is at 0 K, whether or not that survives to this temperature.", "The force constants were fitted to the forces in 128 randomly displaced supercells, with Born charges found by perturbation theory with r²SCAN.", "The strongest bonds set the cubic forces' share, which says little of a loosely held atom.", "The carriers' medians are weighted by the heat that each mode carries, and that of the free path needn't be the product of the other two. These medians follow whichever modes still carry the heat, so more scattering can raise them.", "Branches are counted from the lowest at each wavevector.", "The phonons' mesh has 3,757 wavevectors, and a listed mode's share of the heat is that of all its equivalent wavevectors together. The modes nearest Γ also stand for the longer waves that the mesh misses, so their shares, and those of the lowest frequencies, depend on the mesh.", "The grains' walls are taken to scatter every phonon. The values by axis within one grain have the bulk crystal's tunnelling.", "Wavevectors q are in the reciprocal axes of the conventional cell.", "The values leave out spin–orbit coupling.", "The remaining notes are on the crystal's structure and ground state.", "The gap in r²SCAN is typically 20 to 30% too narrow, by our tests.", "With spin–orbit coupling a gap in r²SCAN is usually too narrow, so it needn't be nearer the real one than the gap without."], "values": {"conductivity_W_per_m_K": 46, "conductivity_by_axis_W_per_m_K": {"a": 50, "b": 50, "c": 38}, "isotopically_pure_conductivity_W_per_m_K": 66, "conductivity_in_100_nm_grains_W_per_m_K": 19, "conductivity_by_axis_within_one_100_nm_grain_W_per_m_K": {"a": 21, "b": 21, "c": 15}, "frequency_below_which_heat_is_carried_in_100_nm_grains_cm-1": {"50%": 103, "90%": 158}, "percent_of_heat_by_the_lowest_three_branches_in_100_nm_grains": 65, "lattice_thermal_diffusivity_mm2_per_s": 27, "isochoric_heat_capacity_MJ_per_m3_K": 1.71, "heat_carriers": {"median_free_path_nm": 120, "median_speed_km_per_s": 2.6, "median_lifetime_ps": 46, "percent_of_heat_capacity_that_carries_half_the_heat": 4.0}, "frequency_below_which_heat_is_carried_cm-1": {"50%": 78, "90%": 143}, "percent_of_heat_by_frequency_cm-1": {"0 to 20": 4, "20 to 40": 18, "40 to 60": 13, "60 to 80": 16, "80 to 100": 15, "100 to 120": 13, "120 to 140": 9, "140 to 160": 7, "over 160": 5}, "percent_of_heat_by_branch": {"1": 32, "2": 23, "3": 23, "4": 12, "5": 7, "6": 1, "7 to 12": 1}, "modes_that_carry_the_most_heat": [{"branch": 1, "at": "q = (1/17, 0, 0)", "equivalent_wavevectors": 4, "frequency_cm-1": 14, "speed_km_per_s": 2.7, "lifetime_ps": 1500, "percent_of_heat": 2.6}, {"branch": 3, "at": "q = (1/17, 1/17, 0)", "equivalent_wavevectors": 4, "frequency_cm-1": 35, "speed_km_per_s": 4.8, "lifetime_ps": 460, "percent_of_heat": 2.1}, {"branch": 3, "at": "q = (0, 0, 1/13)", "equivalent_wavevectors": 2, "frequency_cm-1": 23, "speed_km_per_s": 4.9, "lifetime_ps": 820, "percent_of_heat": 2.1}, {"branch": 1, "at": "q = (1/17, 1/17, 1/13)", "equivalent_wavevectors": 8, "frequency_cm-1": 25, "speed_km_per_s": 3.0, "lifetime_ps": 560, "percent_of_heat": 1.7}, {"branch": 3, "at": "q = (1/17, 0, 0)", "equivalent_wavevectors": 4, "frequency_cm-1": 28, "speed_km_per_s": 5.3, "lifetime_ps": 240, "percent_of_heat": 1.6}, {"branch": 1, "at": "q = (1/17, 0, 1/13)", "equivalent_wavevectors": 8, "frequency_cm-1": 21, "speed_km_per_s": 2.9, "lifetime_ps": 470, "percent_of_heat": 1.5}, {"branch": 3, "at": "q = (1/17, 0, 1/13)", "equivalent_wavevectors": 8, "frequency_cm-1": 39, "speed_km_per_s": 5.5, "lifetime_ps": 110, "percent_of_heat": 1.3}, {"branch": 2, "at": "q = (1/17, 0, 1/13)", "equivalent_wavevectors": 8, "frequency_cm-1": 22, "speed_km_per_s": 3.1, "lifetime_ps": 280, "percent_of_heat": 1.1}], "heat_capacity_weighted_anharmonic_linewidth_percent_of_frequency": 0.33, "cubic_forces_at_classical_thermal_displacements_percent_of_harmonic": 16, "four_phonon_percent_of_heat_carrying_phonons_scattering": 6, "tunnelling_percent_of_conductivity": 0}, "structure": {"cell": {"a": 3.834, "c": 5.407}, "sites": [["Be", "2g", 0, 0.5, 0.2705], ["Te", "1a", 0, 0, 0], ["Se", "1c", 0.5, 0.5, 0.5]], "relaxed_in": "r²SCAN", "starting_structure": "a calculated one from the Open Quantum Materials Database"}, "ground_state": {"method": "r²SCAN", "program": "dft", "energy_above_hull_meV_per_atom": 42, "magnetic_order": "none"}, "notes_on_the_results": {"notes": ["The conductivity would be 7% higher without four-phonon scattering, and 4% lower in the relaxation-time approximation.", "Our own correction for the longest sound waves, which phono3py's mesh samples poorly, gives 7% of the conductivity.", "By the fitted force constants, the lowest optical mode at Γ is 122 cm⁻¹, moving the atoms mostly perpendicular to c, with 55% of its kinetic energy on Se and 38% on Te; and the lowest mode of the waves that double the cell, at R, is 75 cm⁻¹, moving the atoms mostly perpendicular to c, with 95% of its kinetic energy on Te.", "A separate calculation of its harmonic spectrum, by frozen waves, found no imaginary mode at its own wavevectors."]}, "run_times": {"this_property": ["Drawing of randomly displaced supercells: 1 s on 4 vCPUs (Intel Xeon).", "r²SCAN single point, 124 runs: from 10 s (16 atoms, 18 k-points) to 27 s (32 atoms, 12 k-points) on 4 vCPUs (AMD EPYC), summing to 37 min.", "r²SCAN single point, 8 runs: from 8 s (28 atoms, 20 k-points) to 17 s (32 atoms, 3×3×3 k-mesh) on 16 vCPUs (AMD EPYC), summing to 1.7 min.", "r²SCAN DFPT permittivity and Born charges with their ground state (4 atoms, 245 k-points, further k-points of its own for the field's response): 19 s on 4 vCPUs (AMD EPYC).", "phono3py and FourPhonon, phonon Boltzmann transport with three-phonon scattering and randomly sampled four-phonon processes, after a fit of force constants to given forces (4 atoms, 3,757 three-phonon q-points): 2.0 min on 16 vCPUs (Intel Xeon).", "Together these used 3.5 vCPU-hours."]}}